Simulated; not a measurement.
{"formula": "In2SnO5", "space_group": "Cmcm", "property": "point defect", "of": {"defect": "interstitial H"}, "method": {"name": "DD-RSH-CAM supercell at one k-point, with the atoms held where r²SCAN left them after a search in PBEsol, and corrected for its size", "program": "VASP 6.6.1, with our DFT code for the band gap and the permittivities, and pydefect 0.10.1 for the correction", "known_error": "Hydrogen's levels were 0.13 eV from measured ones on average in eight semiconductors."}, "notes": ["Charges from +1 to −1 were calculated, in a supercell of 80 atoms whose images lie 10.5 Å apart. There, at one mean-value k-point, away from Γ, VASP relaxed eleven defect structures with PBEsol, and then, with r²SCAN, the best at each charge that the defect held. A relaxation stops, often at its first step in the second functional, once it is predicted to gain under 4 meV more in the first or 8 meV in the second, and that gain is counted. One that runs out of steps may have up to 50 meV left. The size correction (after Kumagai and Oba) uses a static permittivity of 8.4 to 12.8 by axis.", "VASP then ran DD-RSH-CAM on four of the defect's structures and on the perfect cell, with the atoms held. Those are the states that were stable in r²SCAN or might become so, and the hybrid hasn't tested any other charge. The valence-band top is the perfect cell's highest level, moved by r²SCAN's step from its k-point to the true top, and the gap of 4.2 eV is DD-RSH-CAM's by our DFT code. These values leave out spin–orbit coupling, which hardly changes the ground state's gap. DD-RSH-CAM's share of exact exchange falls from 100% at short range to 26% at long range, which is the inverse of the crystal's electronic permittivity, and is half way between at 0.4 Å.", "Only its likeliest places were calculated, so a lower one may have been missed. Only the nearest neighbours are listed, so longer bonds may be left out.", "The remaining notes are on the crystal's structure and ground state.", "The gap of an oxide of Zn, Cd, In or tetravalent Sn in r²SCAN is often half the real one."], "caution": "Some of these results are doubtful; see the notes after them.", "structure": {"cell": {"a": 4.019, "b": 10.726, "c": 10.5}, "sites": [["Sn", "4c", 0, 0.182, 0.25], ["In", "8f", 0, 0.1379, 0.5668], ["O", "4c", 0, 0.7451, 0.25], ["O", "8f", 0, 0.0503, 0.1158], ["O", "8f", 0, 0.2995, 0.0866]], "relaxed_in": "r²SCAN", "starting_structure": "a guess, made by putting other elements into a known structure and scaling its cell"}, "values": {"host_band_gap_eV": 4.25, "stable_charges": [1, 0], "transition_levels": [{"charges": "+1/0", "above_valence_band_eV": 4.22, "below_conduction_band_eV": 0.03, "kind": "shallow donor"}]}, "ground_state": {"method": "r²SCAN", "program": "our DFT code", "energy_above_hull_meV_per_atom": 58, "magnetic_order": "none"}, "notes_on_the_results": {"notes": ["As the Fermi level rises through the gap, the defect's charge goes from +1 to 0. (+1/0) is shallow: no deeper state of its electron was found, and a hydrogen-like model with a calculated band mass of 0.24 free-electron masses binds it by roughly 0.031 eV. No negative state was found to be stable in the gap.", "Counting from the valence-band top, the study from r²SCAN's energies, in HSE06's gap of 2.9 eV, has (+1/0) shallow, about 0.031 eV from the conduction-band bottom by a hydrogen-like model.", "At a charge of +1, it has 1 O at 1.00 Å.", "These further numbers aren't settled. Another state at a charge of 0 isn't counted, since some of the charge is in a band. If it is counted, then by DD-RSH-CAM's own states, at +1, 0 and −1, (+1/0) lies 0.33 eV inside the conduction band. The energy of so spread an electron depends on the cell. At its one k-point, the perfect crystal's lowest empty level lies 0.89 eV above the conduction-band bottom, and the electron gains up to 0.44 eV by exchange with itself.", "A shallow level's depth isn't the hybrid's own, since the model takes its mass and permittivity from the study in r²SCAN. In our tests on nine oxides of Zn, Cd or main-group metals, DD-RSH-CAM's gap was always wider than the measured one, by 0.7 eV on average. So this gap may be too wide, and levels may lie nearer one edge or both than is given."]}, "run_times": {"this_property": ["Our DFT code, r²SCAN DFPT permittivity and Born charges with their ground state (16 atoms, 80 k-points, further k-points of its own for the field's response): 47 s on 16 vCPUs (AMD EPYC).", "Our DFT code, RPA@r²SCAN dielectric matrix at one q-point with its ground state (16 atoms, 3 k-points, 944 empty bands, 150 eV screening cutoff): 15 s on 16 vCPUs (AMD EPYC).", "Our DFT code, DD-RSH-CAM single point (16 atoms, 81 k-points): 79 s on 16 vCPUs (AMD EPYC).", "Our DFT code, DD-RSH-CAM's screened stand-in single point with band energies (16 atoms, 81 k-points, bands at 3 k-points): 2.1 min on 16 vCPUs (AMD EPYC).", "Our DFT code, r²SCAN single point (16 atoms, 48 k-points): 8 s on 4 vCPUs (AMD EPYC).", "Our DFT code, HSE06 single point with band energies (16 atoms, 81 k-points, bands at 3 k-points): 2.0 min on 16 vCPUs (AMD EPYC).", "Our DFT code, r²SCAN single point with band energies (16 atoms, 96 k-points, bands at 4 k-points): 9 s on 4 vCPUs (AMD EPYC).", "Our DFT code, r²SCAN DFPT Γ-point phonons, permittivity and Born charges with their ground state (16 atoms, 80 k-points, further k-points of its own for the field's response): 72 s on 16 vCPUs (AMD EPYC).", "pydefect, finite-size charge corrections, 14 runs: 2 to 3 s each on 4 vCPUs (AMD EPYC), summing to 37 s.", "Its runs, timed or not, include those on the perfect crystal, and the semilocal search for the defect's structures."]}}